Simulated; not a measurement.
{"formula": "LiZn3F8", "space_group": "Cm", "property": "band gap", "method": {"name": "HSE06, without phonons or spin–orbit coupling", "program": "dft", "known_error": "In our tests HSE06 and r²SCAN disagreed on which magnets are half-metals, as on Co₂MnSi and Co₂FeSi, and we have no test of one spin's gap against measurement."}, "notes": ["HSE06 exaggerates a metal's splitting of the spins, and can make a half-metal of one that really has no such gap, or no moments.", "The calculation keeps the crystal's symmetry, so it could miss a gap that needs orbitals or charges to order, or atoms to pair.", "The remaining notes are on the crystal's structure and ground state.", "Without a U, r²SCAN can turn an insulating oxide or halide with moments into a metal.", "r²SCAN can give a metal moments that are too large, or that the real one lacks, and can choose the wrong order."], "caution": "The crystal's structure or ground state is in some doubt; see the notes after the results.", "values": {"band_gap_eV": 0.0, "gap_of_one_spin_eV": 7.3, "sizes_of_the_largest_moments_within_atomic_spheres_μB": {"Zn": 0.17, "F": 0.14}}, "structure": {"cell": {"a": 12.945, "b": 3.867, "c": 6.501, "beta": 108.39}, "sites": [["Li", "2a", 0, 0, 0], ["Zn", "2a", 0.0858, 0, 0.5873], ["Zn", "2a", 0.2963, 0, 0.9895], ["Zn", "2a", 0.3901, 0, 0.5984], ["F", "2a", 0.05, 0, 0.2926], ["F", "2a", 0.1291, 0, 0.8997], ["F", "2a", 0.2486, 0, 0.657], ["F", "2a", 0.3293, 0, 0.2937], ["F", "2a", 0.4455, 0, 0.9226], ["F", "2a", 0.5549, 0, 0.5914], ["F", "2a", 0.8124, 0, 0.9842], ["F", "2a", 0.9234, 0, 0.6206]], "relaxed_in": "r²SCAN", "starting_structure": "a calculated one from the Alexandria database"}, "ground_state": {"method": "r²SCAN", "program": "dft", "energy_above_hull_meV_per_atom": 55, "band_gap_eV": 0.0, "magnetic_order": "ferromagnetic", "kind_of_order_is_decided_in_this_method": false}, "notes_on_the_results": {"notes": ["It is a half-metal in HSE06: the majority spin has a gap of 7.30 eV, with the Fermi level about 0.6 eV above the gap's lower edge.", "In r²SCAN it is a half-metal too.", "The remaining notes are on the crystal's structure and ground state.", "The magnetic order is undecided, since the lowest states are too close to rank with confidence.", "The ground state's Fermi level lies about 0.4 eV below a gap of about 5.2 eV, with 1 hole between them for every 12 atoms."]}, "run_times": {"this_property": ["HSE06 single point with band energies (12 atoms, 108 k-points, bands at 6 k-points, spin-polarised): 77 s on 16 vCPUs (Intel Xeon)."]}}